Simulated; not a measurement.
{"material": "amorphous Co₇₃B₂₂Sc₅", "nominal_atomic_percent": {"B": 22.0, "Co": 73.0, "Sc": 5.0}, "how_its_cells_were_made": "The learned potential PET-OMat-S 1.0 cooled 4 melts of about 100 atoms (starting temperature 2400 to 2600 K) at 67 to 72 K/ps, with its pressure corrected to DFT's, to 45% of their starting temperature, and then to 300 K in a few ps. VASP, in r²SCAN at one k-point, with collinear spin from a ferromagnetic start, then relaxed each glass's atoms and volume at 0 K. So fast a quench leaves more disorder than a real glass has, and the composition may really crystallise or unmix.", "cell": "Number 1 of 4. One cell's values scatter about the glass's.", "atoms_in_the_cell": {"B": 22, "Co": 73, "Sc": 5}, "structure": {"method": "A learned potential's quench, relaxed in r²SCAN by VASP.", "cubic_cell_side_angstrom": 10.035, "positions_angstrom": {"B": [[0.08, 1.93, 3.1], [4.71, 2.97, 8.83], [8.31, 3.5, 8.61], [1.39, 6.13, 6.02], [4.34, 6.74, 7.63], [8.36, 4.45, 5.7], [8.66, 7.55, 5.32], [0.69, 9.0, 8.09], [3.59, 1.16, 3.73], [7.67, 0.21, 8.07], [7.92, 5.32, 1.74], [5.54, 5.74, 6.74], [5.96, 6.11, 4.39], [0.59, 1.96, 6.94], [8.8, 9.36, 5.44], [2.52, 4.9, 2.2], [9.46, 5.01, 2.66], [0.26, 0.2, 2.81], [0.85, 2.91, 0.24], [1.53, 7.23, 0.74], [6.71, 2.6, 6.31], [2.29, 9.51, 8.68]], "Co": [[2.49, 2.66, 7.26], [6.88, 4.26, 7.39], [4.35, 4.74, 8.04], [6.31, 8.94, 8.81], [9.84, 8.58, 3.95], [3.45, 8.87, 5.53], [0.44, 3.49, 8.43], [2.42, 7.57, 7.14], [3.77, 1.05, 8.66], [6.58, 1.91, 8.46], [5.43, 7.81, 6.2], [6.09, 6.33, 2.27], [7.66, 2.74, 4.57], [8.89, 1.66, 9.07], [1.96, 7.41, 4.44], [1.49, 5.09, 0.27], [2.98, 8.74, 0.36], [0.96, 3.58, 2.16], [5.0, 9.94, 0.46], [6.44, 6.73, 8.24], [3.72, 9.21, 2.71], [1.86, 4.9, 4.15], [9.84, 1.07, 5.01], [1.48, 8.62, 2.24], [0.94, 6.28, 2.49], [8.47, 3.21, 2.37], [1.79, 2.35, 4.37], [3.47, 3.13, 2.89], [0.67, 9.4, 0.06], [5.38, 0.19, 6.91], [9.46, 0.25, 7.23], [4.12, 5.33, 3.53], [6.17, 8.74, 2.13], [5.13, 7.38, 0.3], [9.1, 8.9, 1.58], [7.57, 10.0, 0.29], [8.82, 8.37, 8.89], [4.88, 2.62, 6.94], [1.89, 10.02, 4.16], [3.25, 6.51, 9.37], [5.38, 9.75, 4.46], [5.15, 1.08, 2.45], [0.96, 7.21, 8.92], [4.62, 7.52, 3.91], [1.25, 1.3, 8.94], [3.61, 5.99, 5.79], [7.19, 2.12, 0.77], [0.26, 8.04, 6.36], [7.66, 8.49, 6.85], [7.69, 5.12, 3.83], [2.04, 5.21, 7.83], [9.73, 1.43, 1.19], [9.73, 3.59, 4.31], [0.87, 4.09, 6.18], [1.81, 0.16, 6.8], [8.76, 2.74, 6.76], [9.49, 6.4, 0.56], [9.15, 4.05, 0.35], [9.8, 6.04, 4.81], [4.06, 4.8, 0.88], [7.42, 7.38, 0.5], [7.02, 8.07, 4.33], [7.32, 6.18, 5.92], [8.53, 7.05, 2.76], [4.12, 8.7, 8.26], [3.27, 6.89, 1.9], [5.42, 2.02, 4.63], [3.51, 1.15, 5.72], [3.48, 3.66, 5.35], [4.86, 2.37, 0.61], [2.78, 3.25, 9.54], [7.41, 0.73, 5.94], [5.71, 4.33, 5.28]], "Sc": [[7.8, 0.57, 3.19], [5.98, 3.69, 2.65], [2.36, 1.2, 1.46], [6.49, 4.72, 9.85], [9.16, 5.77, 7.78]]}}, "density": {"method": "The volume that VASP's r²SCAN gave after the learned potential's quench.", "known_error": "Against 31 measured amorphous metals it was 3% high on average, and its root-mean-square error in a change was 9%.", "g_per_cm3": 7.83}}